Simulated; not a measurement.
{"formula": "KSr3Br7", "space_group": "Cmcm", "property": "spin–orbit splittings at the band edges", "method": {"name": "r²SCAN with spin–orbit coupling", "program": "dft", "known_error": "In our tests on 11 semiconductors with no atom heavier than tellurium, r²SCAN's split-off energies were typically 5% under the measured ones (in Carrier and Wei, arXiv:cond-mat/0403409), while its gaps are usually too narrow, and its spin splittings have had only one test against measurement (Sakano et al., arXiv:1205.3005)."}, "notes": ["The bands, and so the gap, were made self-consistent with spin–orbit coupling, with no atom moved.", "The crystal has an inversion, which with time reversal keeps every level twofold, so no band's spins are split.", "The remaining notes are on the crystal's structure and ground state.", "The gap of a halide in r²SCAN+rVV10 is typically 25 to 35% too narrow, by our tests."], "structure": {"cell": {"a": 10.826, "b": 14.676, "c": 10.011}, "sites": [["K", "4a", 0, 0, 0], ["Sr", "4b", 0, 0.5, 0], ["Sr", "8g", 0.2288, 0.2374, 0.25], ["Br", "4c", 0, 0.1225, 0.25], ["Br", "4c", 0, 0.3765, 0.25], ["Br", "4c", 0, 0.6471, 0.25], ["Br", "16h", 0.2466, 0.1243, 0.5185]], "relaxed_in": "r²SCAN+rVV10", "starting_structure": "a guess, made by putting other elements into a known structure and scaling its cell"}, "values": {"r²SCAN_gap_without_the_coupling_eV": 4.43, "r²SCAN_gap_with_the_coupling_eV": 4.38, "valence_top_at": "Γ", "conduction_bottom_at": "Γ", "valence_spin_splitting_meV": 0, "valence_spin_splitting_coefficient_α_eV_Å": 0, "conduction_spin_splitting_meV": 0, "conduction_spin_splitting_coefficient_α_eV_Å": 0}, "ground_state": {"method": "r²SCAN+rVV10", "program": "dft", "energy_above_hull_meV_per_atom": 84, "magnetic_order": "none"}, "notes_on_the_results": {"notes": ["Without the coupling, neither edge is a threefold level that lies clear of the other bands, so no split-off energy is given."]}, "run_times": {"this_property": ["r²SCAN single point, 2 runs (22 atoms): 25 s (16 k-points) and 32 s (48 k-points) on 4 vCPUs (Intel Xeon).", "r²SCAN single point with band energies (22 atoms, 16 k-points, bands at 36 k-points): 28 s on 16 vCPUs (AMD EPYC).", "r²SCAN single point with band energies (22 atoms, 16 k-points, bands at 4 k-points): 43 s on 4 vCPUs (Intel Xeon).", "r²SCAN+SOC single point with band energies (22 atoms, 16 k-points, with a search for the band edges): 32 min on 16 vCPUs (Intel Xeon).", "Together these used 8.9 vCPU-hours."]}}